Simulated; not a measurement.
{"material": "amorphous SiO₂/largely crystalline HfO₂ with an oxide layer of 75% Al and 25% P", "family": "dipole layers between amorphous silica and largely crystalline hafnia", "design": {"dopant": "Al", "codopant": "P", "share": 25}, "added_cations_1e14_per_cm2": {"Al": 5.44, "P": 1.81}, "method": "Learned potentials made this structure. NEP89 quenched the two films, and PET-MAD relaxed them, and then, with every mass set to 25 u, melted the middle of the stack at 5000 K, held it at 3200 K for 4.5 ps, cooled it to 1400 K in 9 ps and then to 100 K, and relaxed it. r²SCAN at 500 eV (PAW, Γ point, dipole correction) then relaxed it for up to 12 steps, towards 0.12 eV/Å. Atoms tagged 0 stayed where the potentials put them, and those tagged 2 moved as one body. The undoped stacks' and crystalline oxides' values were calculated beforehand in the DFT code, with the same PAW files. A threshold shift is the vacuum step of a blank, which is the same stack with a layer of HfO₂, less this stack's. In trials with P alone, no chain of bonds joined the silica to the hafnia in 3 of 16 cells. The shift of such a cell is that of two separate faces with the oxide between them, and not of a bonded gate stack.", "check_against_measurements": "This method missed its check: for six elements, differences between mean shifts were 0.32 V off, where 0.25 was allowed and predicting no change gives 0.44. That supports a large change's direction, and not its size. The other quantities are unchecked. Measured with Al alone, in other stacks: +40 mV for each 10¹⁴/cm² (Suarez-Segovia et al., IEEE Electron Device Letters), and +0.12 V for 0.56 nm of its oxide (Zheng et al., IEEE Transactions on Electron Devices, 2022). No measured shift was compared for P.", "limits": "There is no silicon channel, gate metal or fixed charge, and the layer was put at the interface by hand. The potentials have no explicit long-range electrostatics. PET-MAD's energies favour large dipoles more than r²SCAN's do, so it probably exaggerates differences between layers. The slab's free faces can set its gap. The melt's height is fixed by an assumed volume for each oxide, which the added thickness mostly repeats.", "note": "This is one small glass. Its step scatters from glass to glass by 0.6 to 1.2 V, depending on the layer, so only the mean of many is a prediction. A state's shares are as the DFT code divides it among the atoms, and another division would give other shares.", "zero_of_the_shifts": "The blank only adds HfO₂ to HfO₂, which should shift nothing, yet its vacuum step lies 0.26 ± 0.05 V from that of the stack with no layer, for an unknown cause. So the zero of these shifts is unsure by about that much, and those from the blank were mostly more negative than the measured ones.", "threshold_shift_of_all_cells_V": {"mean": 0.041, "standard_error": 0.094, "cells": 127, "mean_from_the_stack_with_no_layer": 0.302}, "r2SCAN": {"vacuum_step_hafnia_less_silica_eV": 0.178, "slab_gap_eV": 3.593, "highest_filled_state_shares": {"Si": 0.0, "O": 0.96, "Hf": 0.04, "Al": 0.0, "P": 0.0}, "lowest_empty_state_shares": {"Si": 0.03, "O": 0.47, "Hf": 0.48, "Al": 0.02, "P": 0.0}, "threshold_shift_V": -1.652, "largest_force_left_eV_per_angstrom": 0.115, "dopants": {"Al": {"effective_coordination_number": 4.2, "oxygen_bond_angstrom": 1.791, "share_of_its_oxygens_on_Si": 0.5, "share_of_its_oxygens_on_Hf": 0.46}, "P": {"effective_coordination_number": 3.94, "oxygen_bond_angstrom": 1.542, "share_of_its_oxygens_on_Si": 0.38, "share_of_its_oxygens_on_Hf": 0.38}}, "Si_O_Si_bridges": 40, "oxygens_on_one_Si": 16, "O_O_bonds": 0}, "structure_from_the_learned_potentials": {"cell_angstrom": [10.5, 10.5, 29.0], "elements": "Si Si O O O O O Si O O Si O O O Si O O O Si O O Si Si O O O O Si O O O O Si O Si O Si O Si O O O O O Si O Si Si Si O O Si Si O O O O O O Si O O O O O Si O Si Si O Si O O O O Hf O Hf Hf Hf O O O O O O Hf Hf Hf O O O Hf Hf Hf O O O O O Hf O O O O Hf Hf O O Hf O Hf O O O Hf Hf O O O Hf Hf O O Hf O Hf Hf O Hf O Hf O O O O O O O O O O O O O O Al O O Al P O O O O Al Al O O Al O P O O O Al", "tags": "0001110101000000110010010001101100011110110111111000000001011011000101102221221221121121121221121121222211112222121212121211112221221111111122221111111111111111111111", "positions_angstrom": [[7.484, 8.54, 6.221], [7.099, 0.85, 6.209], [1.597, 6.34, 5.878], [5.258, 9.9, 11.713], [4.179, 6.179, 10.849], [10.12, 5.64, 12.19], [4.735, 9.194, 8.887], [9.478, 9.817, 10.722], [6.748, 2.186, 5.343], [10.242, 3.153, 11.433], [2.865, 2.581, 6.346], [6.34, 3.605, 7.453], [8.898, 7.745, 6.267], [1.711, 3.65, 5.909], [1.023, 4.974, 6.52], [5.766, 0.5, 7.109], [1.385, 7.417, 12.659], [8.15, 8.877, 15.532], [5.43, 6.338, 5.984], [4.28, 2.982, 5.706], [6.649, 1.701, 11.879], [6.027, 9.98, 8.359], [9.657, 0.68, 8.039], [9.317, 7.596, 13.614], [5.428, 6.012, 7.599], [2.886, 7.628, 7.835], [1.308, 4.886, 8.122], [2.5, 7.138, 13.894], [1.548, 6.508, 10.266], [9.919, 5.189, 6.328], [6.586, 0.318, 9.603], [7.352, 6.455, 15.122], [6.574, 5.019, 8.236], [10.076, 2.051, 8.834], [5.82, 3.424, 5.912], [1.778, 2.386, 10.216], [3.733, 10.345, 11.202], [3.489, 2.432, 14.002], [10.267, 7.288, 12.389], [6.456, 7.503, 5.555], [3.856, 0.984, 10.077], [8.067, 9.998, 11.479], [7.07, 8.876, 7.769], [3.685, 7.822, 12.911], [4.997, 4.797, 10.803], [6.317, 4.926, 9.807], [7.863, 7.798, 14.372], [3.244, 0.837, 14.049], [6.673, 0.284, 11.219], [3.097, 2.569, 7.945], [2.08, 8.963, 5.749], [1.762, 10.338, 6.58], [2.645, 7.499, 6.231], [8.332, 1.097, 7.229], [2.472, 10.2, 8.023], [7.482, 9.965, 5.409], [10.321, 6.966, 8.279], [2.904, 8.959, 10.454], [4.007, 6.961, 5.541], [0.59, 5.87, 9.198], [2.929, 0.256, 12.511], [2.395, 1.121, 5.825], [9.408, 9.964, 9.101], [4.069, 3.648, 10.09], [0.201, 0.15, 6.909], [9.241, 6.435, 7.158], [7.943, 5.784, 7.849], [0.25, 2.007, 10.351], [3.154, 8.936, 8.757], [10.481, 0.577, 11.085], [3.236, 2.427, 9.544], [5.884, 4.93, 5.257], [5.66, 4.213, 21.727], [5.662, 7.713, 21.72], [8.188, 0.719, 21.921], [8.91, 9.574, 17.196], [8.185, 7.718, 21.918], [4.404, 0.713, 23.304], [3.241, 2.112, 18.404], [9.653, 4.215, 23.316], [2.934, 7.71, 21.911], [7.357, 2.235, 17.512], [5.016, 7.96, 15.212], [0.413, 0.726, 21.723], [1.734, 6.052, 20.161], [0.47, 9.375, 16.752], [4.405, 4.211, 23.31], [6.228, 3.111, 16.137], [6.719, 0.797, 19.156], [5.694, 2.465, 23.684], [2.001, 2.094, 20.051], [0.409, 4.213, 21.733], [9.654, 7.716, 23.305], [6.108, 7.593, 19.623], [2.919, 5.619, 18.617], [3.254, 2.459, 23.739], [9.036, 0.609, 18.785], [3.656, 5.609, 16.677], [0.445, 9.468, 23.667], [2.121, 7.899, 15.184], [1.822, 9.464, 22.2], [0.412, 7.712, 21.722], [2.938, 0.716, 21.914], [3.255, 9.461, 23.725], [9.221, 8.18, 18.574], [0.492, 0.835, 19.598], [5.914, 4.364, 19.546], [5.285, 4.65, 14.971], [8.504, 5.971, 23.738], [9.657, 0.717, 23.308], [5.664, 0.723, 21.725], [1.818, 2.463, 22.213], [4.608, 6.258, 19.512], [5.693, 9.464, 23.672], [1.759, 7.274, 18.022], [7.07, 5.966, 22.209], [3.451, 4.126, 15.136], [8.185, 4.216, 21.93], [6.806, 9.457, 20.054], [3.255, 5.966, 23.736], [0.356, 7.491, 19.508], [7.072, 9.468, 22.208], [4.556, 10.351, 14.506], [10.078, 2.878, 18.994], [5.144, 9.466, 16.539], [6.846, 2.637, 20.053], [4.402, 7.71, 23.299], [1.817, 5.96, 22.212], [8.506, 9.466, 23.736], [5.688, 6.262, 16.2], [0.444, 5.968, 23.684], [7.07, 2.467, 22.215], [1.521, 1.158, 17.756], [10.011, 8.337, 11.168], [6.308, 4.734, 17.497], [3.373, 9.456, 17.207], [7.125, 5.968, 20.051], [4.796, 0.953, 18.703], [6.844, 10.225, 17.389], [1.107, 9.439, 19.907], [8.506, 2.466, 23.743], [5.693, 5.964, 23.676], [0.446, 2.463, 23.687], [2.934, 4.212, 21.927], [7.045, 2.846, 14.404], [9.645, 0.976, 16.312], [2.843, 7.18, 11.263], [6.774, 8.362, 13.316], [9.815, 3.729, 16.838], [1.982, 8.477, 16.791], [9.493, 4.509, 11.341], [4.232, 2.692, 16.559], [8.108, 4.236, 11.82], [5.483, 4.268, 12.223], [10.123, 5.482, 18.708], [6.79, 3.235, 12.714], [5.106, 8.77, 13.568], [2.632, 5.545, 13.983], [1.596, 4.072, 17.925], [9.109, 2.152, 17.521], [9.788, 5.002, 9.892], [0.034, 4.148, 18.146], [4.023, 3.831, 19.11], [1.951, 0.571, 14.948], [5.802, 7.794, 17.64], [0.841, 0.529, 16.246]]}, "structure_after_r2SCAN": {"cell_angstrom": [10.5, 10.5, 29.0], "elements": "Si Si O O O O O Si O O Si O O O Si O O O Si O O Si Si O O O O Si O O O O Si O Si O Si O Si O O O O O Si O Si Si Si O O Si Si O O O O O O Si O O O O O Si O Si Si O Si O O O O Hf O Hf Hf Hf O O O O O O Hf Hf Hf O O O Hf Hf Hf O O O O O Hf O O O O Hf Hf O O Hf O Hf O O O Hf Hf O O O Hf Hf O O Hf O Hf Hf O Hf O Hf O O O O O O O O O O O O O O Al O O Al P O O O O Al Al O O Al O P O O O Al", "tags": "0001110101000000110010010001101100011110110111111000000001011011000101102221221221121121121221121121222211112222121212121211112221221111111122221111111111111111111111", "positions_angstrom": [[7.484, 8.54, 6.221], [7.099, 0.85, 6.209], [1.597, 6.34, 5.878], [5.292, 9.967, 11.683], [4.192, 6.205, 10.849], [10.2, 5.675, 12.198], [4.735, 9.194, 8.887], [9.513, 9.829, 10.702], [6.748, 2.186, 5.343], [10.243, 3.174, 11.429], [2.865, 2.581, 6.346], [6.34, 3.605, 7.453], [8.898, 7.745, 6.267], [1.711, 3.65, 5.909], [1.023, 4.974, 6.52], [5.766, 0.5, 7.109], [1.449, 7.497, 12.624], [8.286, 9.056, 15.472], [5.43, 6.338, 5.984], [4.28, 2.982, 5.706], [6.722, 1.763, 11.82], [6.027, 9.98, 8.359], [9.657, 0.68, 8.039], [9.386, 7.692, 13.57], [5.428, 6.012, 7.599], [2.886, 7.628, 7.835], [1.308, 4.886, 8.122], [2.58, 7.283, 13.874], [1.584, 6.547, 10.245], [9.919, 5.189, 6.328], [6.6, 0.337, 9.577], [7.453, 6.621, 15.084], [6.574, 5.019, 8.236], [10.076, 2.051, 8.834], [5.82, 3.424, 5.912], [1.786, 2.427, 10.214], [3.761, 10.394, 11.178], [3.589, 2.566, 13.919], [10.333, 7.338, 12.369], [6.456, 7.503, 5.555], [3.879, 1.018, 10.036], [8.1, 10.031, 11.438], [7.07, 8.876, 7.769], [3.748, 7.949, 12.861], [5.005, 4.823, 10.792], [6.326, 4.94, 9.801], [7.95, 7.965, 14.343], [3.321, 0.978, 13.987], [6.713, 0.33, 11.193], [3.097, 2.569, 7.945], [2.08, 8.963, 5.749], [1.762, 10.338, 6.58], [2.645, 7.499, 6.231], [8.332, 1.097, 7.229], [2.472, 10.2, 8.023], [7.482, 9.965, 5.409], [10.321, 6.966, 8.279], [2.918, 9.005, 10.444], [4.007, 6.961, 5.541], [0.615, 5.891, 9.2], [2.964, 0.361, 12.466], [2.395, 1.121, 5.825], [9.426, 9.956, 9.082], [4.071, 3.69, 10.064], [0.201, 0.15, 6.909], [9.241, 6.435, 7.158], [7.943, 5.784, 7.849], [0.263, 2.028, 10.349], [3.154, 8.936, 8.757], [10.516, 0.587, 11.06], [3.244, 2.457, 9.541], [5.884, 4.93, 5.257], [5.886, 4.438, 21.64], [5.888, 7.938, 21.634], [8.414, 0.944, 21.835], [9.022, 9.776, 17.15], [8.411, 7.943, 21.832], [4.629, 0.938, 23.218], [3.379, 2.31, 18.333], [9.879, 4.44, 23.23], [3.159, 7.935, 21.825], [7.485, 2.419, 17.464], [5.087, 8.116, 15.166], [0.639, 0.951, 21.636], [1.92, 6.279, 20.078], [0.586, 9.59, 16.717], [4.631, 4.436, 23.223], [6.368, 3.28, 16.088], [6.836, 1.01, 19.116], [5.919, 2.69, 23.598], [2.181, 2.291, 19.969], [0.635, 4.438, 21.647], [9.88, 7.941, 23.218], [6.299, 7.802, 19.552], [3.074, 5.814, 18.544], [3.48, 2.684, 23.652], [9.187, 0.818, 18.721], [3.789, 5.765, 16.584], [0.671, 9.693, 23.581], [2.188, 8.084, 15.132], [2.048, 9.689, 22.113], [0.637, 7.937, 21.636], [3.163, 0.941, 21.827], [3.481, 9.686, 23.639], [9.353, 8.386, 18.524], [0.644, 1.038, 19.533], [6.068, 4.579, 19.486], [5.435, 4.811, 14.894], [8.73, 6.196, 23.651], [9.883, 0.942, 23.221], [5.89, 0.948, 21.638], [2.044, 2.688, 22.126], [4.783, 6.464, 19.417], [5.919, 9.689, 23.585], [1.903, 7.468, 17.937], [7.296, 6.191, 22.123], [3.611, 4.28, 15.055], [8.411, 4.441, 21.844], [6.998, 9.664, 19.973], [3.481, 6.191, 23.649], [0.52, 7.706, 19.439], [7.298, 9.693, 22.122], [4.631, 10.5, 14.427], [10.226, 3.088, 18.959], [5.27, 9.647, 16.488], [7.021, 2.859, 19.968], [4.628, 7.936, 23.213], [2.043, 6.185, 22.126], [8.732, 9.692, 23.65], [5.795, 6.43, 16.163], [0.67, 6.193, 23.597], [7.295, 2.692, 22.128], [1.645, 1.391, 17.669], [10.055, 8.35, 11.119], [6.453, 4.912, 17.427], [3.496, 9.667, 17.14], [7.306, 6.179, 19.958], [4.916, 1.137, 18.65], [6.959, 10.425, 17.332], [1.287, 9.654, 19.801], [8.732, 2.691, 23.657], [5.919, 6.19, 23.59], [0.671, 2.688, 23.6], [3.16, 4.437, 21.84], [7.142, 2.916, 14.353], [9.749, 1.193, 16.249], [2.872, 7.229, 11.264], [6.85, 8.525, 13.293], [9.908, 3.957, 16.822], [2.097, 8.696, 16.735], [9.538, 4.555, 11.359], [4.381, 2.865, 16.476], [8.141, 4.325, 11.812], [5.496, 4.278, 12.199], [10.271, 5.698, 18.68], [6.836, 3.288, 12.685], [5.175, 8.901, 13.537], [2.728, 5.695, 13.936], [1.719, 4.288, 17.863], [9.242, 2.354, 17.493], [9.821, 5.037, 9.905], [0.162, 4.362, 18.113], [4.182, 4.03, 19.014], [2.026, 0.736, 14.882], [5.933, 7.989, 17.56], [0.933, 0.738, 16.191]]}, "run_times": ["melt and quench of 2 cells with the learned potential PET-MAD, 64 runs (166 atoms): 2,057 to 5,194 s each on 4 vCPUs (AMD EPYC, Intel Xeon).", "r²SCAN relaxation, 127 runs (166 atoms): 99 to 726 s each on 16 vCPUs (AMD EPYC, Intel Xeon).", "HSE06 single point, 4 runs (166 atoms): 439 to 823 s each on 16 vCPUs (AMD EPYC, Intel Xeon)."]}